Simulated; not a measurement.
{"formula": "CeCoAl", "space_group": "C2/m", "property": "Bader charges", "method": {"name": "r²SCAN, with Bader's analysis of the density", "program": "our DFT code", "known_error": "In our tests on over 100 crystals, our DFT code's and VASP's mean charges of an element differed by 0.01 e in the median, and by about 0.3 e at most, in perchlorates, where our DFT code's match a calculation with all the electrons."}, "notes": ["A Bader charge is not an oxidation state: in a salt it's usually smaller, and in an alloy it also counts how the atoms share the space.", "Our own script averages the atoms' charges, and gives any maximum of the density on a bond between two like atoms of a non-metal or metalloid to those atoms.", "Electrons between the atoms, as in an electride, count as an atom's unless the density has a maximum there.", "The remaining notes are on the crystal's structure and ground state.", "r²SCAN leaves the 4f electron of trivalent Ce at the Fermi level, which can make an insulator a metal. A partly filled 4f shell has several states in r²SCAN, and a calculation can end in one that is up to 0.1 eV per atom above the lowest."], "caution": "The crystal's structure or ground state is in some doubt; see the notes after the results.", "structure": {"cell": {"a": 11.315, "b": 4.468, "c": 4.678, "beta": 110.86}, "sites": [["Ce", "4i", 0.1316, 0, 0.3602], ["Co", "4i", 0.1851, 0, 0.8419], ["Al", "4i", 0.4154, 0, 0.1689]], "relaxed_in": "r²SCAN", "starting_structure": "a calculated one from the Materials Project"}, "values": {"mean_charges_e": {"Ce": 1.0, "Co": -1.52, "Al": 0.52}, "mean_basin_volumes_Å3": {"Ce": 20.9, "Co": 19.1, "Al": 15.3}}, "ground_state": {"method": "r²SCAN", "program": "our DFT code", "energy_above_hull_meV_per_atom": 0, "magnetic_order": "none"}, "notes_on_the_results": {"notes": ["The remaining notes are on the crystal's structure and ground state.", "Learned potentials relaxed some other structures of this formula and put them higher, and DFT didn't calculate them, so one may still be lower."]}, "run_times": {"this_property": ["Our DFT code, r²SCAN single point with Bader charges (6 atoms, 864 k-points): 61 s on 4 vCPUs (AMD EPYC)."]}}